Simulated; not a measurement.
{"formula": "Na2MgZn2Se4", "space_group": "C2/m", "property": "orbital make-up of the electronic states", "method": {"name": "r²SCAN, with Löwdin's projections of the states", "program": "our DFT code", "known_error": "In our tests on 61 crystals, our DFT code and VASP agreed within 0.05 eV on a centre and 1 point on a share nine times in ten, but another choice of orbitals often changes a share by 10 to 60% of itself, and typically moves a centre by 0.1 eV, or by 0.3 for an early metal's d and 0.7 for a metal's p."}, "notes": ["Our DFT code projects the states on free atoms' orbitals, made orthogonal by Löwdin's method, and our own script averages over energy, so counts and shares are approximate.", "A shell's centre is the mean energy of the middle 80% of its filled states, over all its element's atoms, and its marks are the means around their 10% and 90% points. Its count includes its share of the bonds, so a formally empty shell has one too.", "In our tests against measurement (in arXiv:1505.05245 and arXiv:2007.11150), r²SCAN put the d states of Zn and Cd 1.6 to 3.2 eV too high.", "Energies are from the valence-band top, and states are counted down to −17 eV. A shell may have gaps between its marks, so its centre is a mean and needn't be a level. Weight in a distant band can pull a mark far out, and the centre too.", "The shares of the highest filled and the lowest empty state are means over any states that are degenerate with them. Those within 0.3 eV can differ, since a flatter band nearby can outweigh that state.", "These states are calculated without spin–orbit coupling, which would split Se 4p.", "The remaining notes are on the crystal's structure and ground state.", "The gap in r²SCAN is typically 20 to 30% too narrow, by our tests."], "caution": "Some of these results are doubtful; see the notes after them.", "structure": {"cell": {"a": 15.253, "b": 3.904, "c": 7.556, "beta": 114.66}, "sites": [["Na", "4i", 0.1193, 0, 0.5414], ["Mg", "2a", 0, 0, 0], ["Zn", "4i", 0.3277, 0, 0.0207], ["Se", "4i", 0.2187, 0, 0.2033], ["Se", "4i", 0.4937, 0, 0.2418]], "relaxed_in": "r²SCAN", "starting_structure": "a calculated one from the Alexandria database"}, "values": {"filled_shells": {"Zn 3d": {"electrons_per_atom": 10.0, "centre_eV": -6.78, "lower_mark_eV": -7.0, "upper_mark_eV": -6.4}, "Se 4p": {"electrons_per_atom": 5.3, "centre_eV": -2.22, "lower_mark_eV": -4.7, "upper_mark_eV": -0.7}}, "shares_within_0.3_eV_of_the_valence_band_top_percent": {"Se 4p": 97, "Zn 3d": 1, "the rest": 2}, "shares_within_0.3_eV_of_the_conduction_band_bottom_percent": {"Se 4p": 15, "the rest": 85}, "shares_of_the_highest_filled_state_percent": {"Se 4p": 98, "Zn 3d": 1, "the rest": 2}, "shares_of_the_lowest_empty_state_percent": {"Se 4p": 10, "the rest": 90}}, "ground_state": {"method": "r²SCAN", "program": "our DFT code", "energy_above_hull_meV_per_atom": 46, "magnetic_order": "none"}, "notes_on_the_results": {"notes": ["The rest of the states lies in shells that aren't named, such as most elements' outer s, or in no orbital, as between the atoms. At the conduction-band bottom it is so large that the named shells are a poor description. Most metals' empty p shells aren't projected on, so their neighbours' counts and shares take in part of that weight."]}, "run_times": {"this_property": ["Our DFT code, r²SCAN single point with density of states (9 atoms, 196 k-points, 1,800-point k-mesh for the density of states): 41 s on 16 vCPUs (Intel Xeon)."]}}